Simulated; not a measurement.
{"step": "Al(CH3)2ClI* → Al(CH3)2I* + Cl*", "face": "D0₂₃-ZrAl₃(110)", "about": "Part of a network of reactions for the thermal atomic layer deposition of ZrAl3 on itself. The slab was cut from the crystal at rev-vdW-DF2's lattice (a = 4.007, c = 17.296 Å), and is 8.6 Å thick, with its lowest 57% of atoms held and Al outermost. In rev-vdW-DF2 it had the lowest surface energy of 26 endings of 5 low-index faces that aren't polar, each in its smallest cell, at chemical potentials midway between those of the film's equilibria with its two neighbouring solids. In rev-vdW-DF2's tests of this slab with Cl, CO and an adatom, a finer k-mesh than the energies' moved an energy of adsorption by up to 0.03 eV (1.9%), a wider cell (where the site was the same) by 0.01 eV (0.7%), and more held layers by 0.05 eV (3.6%), where the percentages are of those energies' mean size. The film is taken to be this form of the crystal, though it may grow in another, or be amorphous.", "method": "Plane-wave PAW DFT in our DFT code. rev-vdW-DF2 made the structures and vibrations, from starts that learned potentials proposed, and r²SCAN+rVV10, optB88-vdW and RPBE are single points on those structures. optB88-vdW is close kin to rev-vdW-DF2, so their agreement shows little, and RPBE has no dispersion, so it binds large fragments too weakly. A star marks what is adsorbed. Each fragment is alone in its cell on a clean face, where a film that grows is crowded and rough. Energies are electronic, with no zero-point energy unless they say so. The slab is Al66Zr18, with its lowest 48 atoms held, in a cell of 1.47 nm² by 27.5 Å, with a dipole correction. Its k-mesh is 2×2 shifted for structures and 3×3 shifted for energies, which are extrapolated from a Gaussian smearing of 0.2 eV. Each energy had a search for lower electronic states. rev-vdW-DF2's also tested for a magnet, and the other methods have spin only where it found one. Wavenumbers are with the slab held still, so by the reduced mass the stretch of a bond to one of its atoms is too low, by up to about half where that atom is much the lighter. Reactants and products are each at their lowest found, and apart, from runs that aren't among those timed here. Atoms count as bonded within 1.22 times the sum of their covalent radii plus 0.1 Å, and hollows of different stacking aren't told apart.", "search": "The learned potential PET-MAD began 18 scans and 40 guesses with the bonds half made, and refined the lowest, which it also tried at 24 other places. Another learned potential climbed from 32 copies of the lowest tops. DFT tried 3 of the lowest paths, and a lower one may exist. Moves between sites and conformers are taken to be faster than the step. One calculator jumped between all these structures, which is the likely cause of any warning on its trajectory's energy.", "known_errors": ["Against 15 barriers of small molecules on Ru, Rh, Ir and NiAl, derived from measurements (three are those of functionals that match molecular beams, one of them RPBE), the mean absolute error was 0.41 eV (46% of the mean size) in rev-vdW-DF2, 0.50 (55%) in r²SCAN+rVV10, 0.35 (39%) in optB88-vdW and 0.16 (18%) in RPBE. On average rev-vdW-DF2 put the 7 from the gas 0.56 eV (77%) too low, the 5 splittings on the surface 0.29 eV (31%) too low and the 3 recombinations 0.28 eV (22%) too high. In rev-vdW-DF2, 29 differences between them of over 0.2 eV (0.87 on average) were 58% off, and 86% had the right sign. So rev-vdW-DF2 missed our pass mark (0.2 eV and 25%, with differences under 50% off and 85% right in sign). RPBE met it. Trends between faces are barely tested. No measured case had a halogen, a precursor or a large ligand, or was on Mo or a silicide.", "In all 26 whole reactions that were checked against tabulated enthalpies (of metal halides, carbonyls and RuO₄), all four methods put the way from the gaseous precursor to the film too far uphill, by a mean 1.6 to 1.9 eV a molecule (47% to 57% of the mean size). Their spread doesn't show this error, and how it's shared among the steps is unknown.", "A random 162 steps were searched again on PET-MAD alone, about three times as hard and from another seed. In rev-vdW-DF2 its top was over 0.1 eV lower (about 14% of a typical barrier) in 24, and that much higher in 11. Only 10 of the lower ones were converged saddles that lead to the products, and those were at most 0.5 eV lower.", "As a test of the program alone, VASP made r²SCAN+rVV10 single points on the same structures for 1099 steps of smaller fragments without spin. Its barriers differed from our DFT code's by a mean 0.004 eV (0.6% of their mean size), and by at most 0.03."], "outcome": "The top is a saddle that was converged on DFT's forces, with a negative curvature along its mode. DFT relaxations from its two sides gave the structures before and after it. Those could stop at 0.05 eV/Å, so either may be a shelf and no true minimum.", "top_above_the_reactants_eV": {"rev-vdW-DF2": 0.56, "r²SCAN+rVV10": 0.62, "optB88-vdW": 0.6, "RPBE": 0.61, "range": "0.06 eV, 10% of their mean size (0.06 eV without RPBE)"}, "reaction_energy_eV": {"rev-vdW-DF2": -0.33, "r²SCAN+rVV10": -0.39, "optB88-vdW": -0.17, "RPBE": -0.07, "range": "0.32 eV, 133% of their mean size (0.22 eV without RPBE)", "signs": "agree"}, "rates": {"about": "By transition-state theory, at kT/h over the highest in free energy of the top and the two sides, with no tunnelling, diffusion or count of equivalent paths. Where two fragments meet, a constant is per site, and is to be multiplied by both coverages. The adsorbate's atoms vibrate harmonically on a rigid slab, with imaginary modes and those under 50 cm⁻¹ raised to that, which understates the entropy of what is loosely bound.", "°C": [200, 300, 400], "forward": {"rev-vdW-DF2_zero_point_change_to_the_top_eV": -0.01, "rev-vdW-DF2_prefactor_over_the_top_at_300_°C_per_s": "5.6e+12", "log10_rate_constant_per_s": {"rev-vdW-DF2": [6.9, 7.9, 8.7], "r²SCAN+rVV10": [6.3, 7.4, 8.2], "optB88-vdW": [6.4, 7.6, 8.4], "RPBE": [6.4, 7.5, 8.3], "range": [0.6, 0.5, 0.5], "range_without_RPBE": [0.6, 0.5, 0.5]}}, "backward": {"rev-vdW-DF2_zero_point_change_to_the_top_eV": 0.0, "rev-vdW-DF2_prefactor_over_the_top_at_300_°C_per_s": "4.4e+13", "log10_rate_constant_per_s": {"rev-vdW-DF2": [4.0, 5.7, 6.9], "r²SCAN+rVV10": [2.8, 4.7, 6.1], "optB88-vdW": [5.3, 6.8, 7.8], "RPBE": [6.3, 7.6, 8.5], "range": [3.5, 2.9, 2.4], "range_without_RPBE": [2.5, 2.1, 1.7]}}}, "in_rev-vdW-DF2": {"apart": {"Al(CH3)2ClI*": "Cl to 1 Al; I to 1 Al", "Al(CH3)2I*": "Al to 3 Al and 1 Zr; C to 1 Al; I to 1 Al", "Cl*": "Cl to 2 Al"}, "along_the_path": {"before": {"eV_against_the_top_on_the_structures_mesh": -0.57, "parting_Al1–Cl10_Å": 2.31, "bonded": "Cl to 1 Al; I to 1 Al"}, "top": {"eV_against_the_top_on_the_structures_mesh": 0.0, "parting_Al1–Cl10_Å": 2.87, "bonded": "Cl to 2 Al; I to 1 Al"}, "after": {"eV_against_the_top_on_the_structures_mesh": -0.53, "parting_Al1–Cl10_Å": 5.24, "bonded": "Al to 2 Al; Cl to 2 Al; I to 1 Al"}}, "at_the_top": {"bonds_to_the_slab_Å": {"Cl10–Al(s)": [2.46, 2.47], "I11–Al(s)": [2.91]}, "own_bonds_Å": {"Al1–C2": 1.95, "Al1–C6": 1.95, "Al1–I11": 2.66}, "bader_charge_e": -0.92, "bader_charges_e": {"Al1": 2.14, "C2": -0.73, "C6": -0.73, "Cl10": -0.9, "I11": -0.76}, "work_function_eV": {"clean": 4.21, "with_it": 3.97}, "largest_move_of_a_slab_atom_Å": 0.11, "wavenumbers_cm-1": "59i 14 22 38 41 59 90 106 118 122 130 142 147 185 239 537 600 651 690 707 710 1175 1179 1388 1391 1395 1401 2931 2932 3004 3005 3021 3023", "structure_Å": "Al1 0.00 0.00 3.42; C2 -1.00 1.64 3.76; H3 -0.36 2.42 4.19; H4 -1.41 2.03 2.81; H5 -1.85 1.44 4.44; C6 1.59 -0.91 4.09; H7 2.08 -1.46 3.26; H8 1.33 -1.64 4.86; H9 2.33 -0.20 4.50; Cl10 1.83 1.63 1.94; I11 -1.75 -1.91 2.84; Al(s) 0.79 0.58 -0.02; Al(s) 2.88 2.72 -0.01; Al(s) -1.15 -1.38 0.04"}}, "run_times": ["a search for a fragment's poses with the learned potential PET-MAD (95 atoms): 626 s on 16 vCPUs (Intel Xeon).", "a search for a step's saddles with the learned potential PET-MAD (95 atoms): 1,440 s on 16 vCPUs (Intel Xeon).", "rev-vdW-DF2 search for a saddle and its ends in our DFT code, with the learned potential PET-MAD choosing the steps, 2 runs (95 atoms): 905 to 2,122 s each on 16 vCPUs (Intel Xeon).", "rev-vdW-DF2 relaxation of a slab in our DFT code (84 atoms): 34 s on 16 vCPUs (Intel Xeon).", "rev-vdW-DF2 single point on a slab in our DFT code, with a search for lower electronic states, 3 runs (84 to 95 atoms): 20 to 343 s each on 16 vCPUs (AMD EPYC, Intel Xeon).", "r²SCAN+rVV10 single point on a slab in our DFT code, with a search for lower electronic states, 2 runs (84 to 95 atoms): 112 to 156 s each on 16 vCPUs (AMD EPYC).", "optB88-vdW single point on a slab in our DFT code, with a search for lower electronic states, 2 runs (84 to 95 atoms): 71 to 91 s each on 16 vCPUs (AMD EPYC).", "RPBE single point on a slab in our DFT code, with a search for lower electronic states, 2 runs (84 to 95 atoms): 30 to 37 s each on 16 vCPUs (AMD EPYC).", "searches for saddles and their ends with a learned potential, and not DFT (95 atoms): 24 s on one shared H100.", "rev-vdW-DF2 force constants of an adsorbate by finite differences in our DFT code, 2 runs (95 atoms): 603 to 1,049 s each on 16 vCPUs (AMD EPYC, Intel Xeon)."]}